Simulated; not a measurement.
{"formula": "Sr3Mn2O7", "space_group": "I4/mmm", "property": "effective masses", "method": {"name": "r²SCAN+U without spin–orbit coupling or phonons, as the bare bands' conductivity masses, averaged over each edge's carriers at 300 K", "program": "The DFT code and BoltzTraP2 26.3.1", "known_error": "We have no test on magnets, whose masses depend strongly on the functional and the U."}, "notes": ["A carrier's mass is the harmonic mean over directions.", "The distance to the next band is the least at one k-point, among the states within 0.1 eV of the edge.", "The moments are held in their order, which a real crystal may have lost at 300 K. Another order, even of nearly the same energy, can halve or double a heavy mass.", "Values are capped at 50 mₑ. A heavier mass is only rough, and the interpolation's noise can make it far too light.", "These masses can depend strongly on the U, and with the same U two codes differed by a quarter in one of our tests. Real carriers in such a crystal may hop as small polarons, which are left out.", "The remaining notes are on the crystal's structure and ground state.", "In our tests on oxides, the gap in r²SCAN with a U missed measured ones by 0.5 eV on average, and was about as often too wide as too narrow.", "r²SCAN+U can choose the wrong magnetic order, or give one to a crystal that really has none."], "caution": "Some of these results are doubtful; see the notes after them.", "values": {"electron_mass_mₑ": 0.42, "electron_masses_by_direction_mₑ": {"in the ab plane": 0.28, "along c": "over 50"}, "electron_density_of_states_mass_mₑ": 1.6, "effective_density_of_conduction_states_at_300_K_per_cm3": 5.1e+19, "distance_to_the_next_conduction_band_of_its_spin_eV": 0.0, "hole_mass_mₑ": 2.7, "hole_masses_by_direction_mₑ": {"in the ab plane": 3.2, "along c": 2.1}, "hole_density_of_states_mass_mₑ": 4.7, "effective_density_of_valence_states_at_300_K_per_cm3": 2.5e+20, "distance_to_the_next_valence_band_of_its_spin_eV": 0.0}, "structure": {"cell": {"a": 3.796, "c": 20.079}, "sites": [["Sr", "2a", 0, 0, 0], ["Sr", "4e", 0, 0, 0.1835], ["Mn", "4e", 0, 0, 0.4035], ["O", "2b", 0, 0, 0.5], ["O", "4e", 0, 0, 0.3085], ["O", "8g", 0, 0.5, 0.0957]], "relaxed_in": "r²SCAN+U (U = 1.7 eV on Mn)", "starting_structure": "a calculated one from the Materials Project"}, "ground_state": {"method": "r²SCAN+U", "program": "dft", "energy_above_hull_meV_per_atom": 13, "magnetic_order": "antiferromagnetic"}, "notes_on_the_results": {"notes": ["Electrons: 0.28 mₑ in the ab plane and 17000 along c, with a harmonic mean of 0.42. Their density-of-states mass, with all bands and valleys, is 1.61 mₑ. At the edge's own wavevector, the next band of its spin lies 0.01 eV higher. Among the states within 0.1 eV of the edge, that vertical distance falls to zero.", "The gap of these bands, 1.06 eV, is well under HSE06's, 2.18, but HSE06 can overstate the gaps of such compounds, so either may be the nearer.", "The magnetic cell is twice as large as the crystal's primitive cell. That folds the bands, so the next band can be the same one, brought from another wavevector."]}, "run_times": {"this_property": ["r²SCAN+U single point with band energies, 7 runs (24 atoms, 189 k-points, spin-polarised): from 26 s (bands at 1 k-point) to 95 s (bands at 266 k-points) on 16 vCPUs, summing to 6.9 min.", "BoltzTraP2, band interpolation and Boltzmann transport (24 atoms, 26 bands, 779 irreducible k-points): 29 s on 4 vCPUs (Intel Xeon).", "Together these used 1.9 vCPU-hours."]}}